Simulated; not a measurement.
{"formula": "CoO", "space_group": "R-3m", "property": "relaxed structure and ground state", "method": {"name": "r²SCAN+U (U = 2.3 eV on Co)", "program": "dft", "in_general": "The crystal is relaxed with density functional theory in a plane-wave PAW code, using r²SCAN+U, with spin. That is r²SCAN, a meta-GGA functional, with Dudarev's U of 1.4 eV on Ti, 1 eV on V, 1 eV on Cr, 1.7 eV on Mn, 2.5 eV on Fe, 2.3 eV on Co, 2.4 eV on Ni, 2.7 eV on Mo and 3 eV on W. DFT starts from a learned potential's guess (PET-MAD or PET-OMat) where that lies near the starting structure, and from the starting structure too where the guess goes far. A few collinear magnetic orders are tried wherever a moment survives, and the relaxation keeps the starting symmetry unless such an order, or an order of the orbitals, lowers it. All this is at 0 K, for perfectly ordered crystals, without zero-point energy, spin–orbit coupling or long-range dispersion forces. Each U acts on the metal's d orbitals, made orthogonal to its neighbours' orbitals. Shinagawa et al. fitted the values to oxides' enthalpies and cathodes' voltages (2026, arXiv:2611.35542), and we refitted V's and Fe's to measured enthalpies, since theirs act on other orbitals and are too strong on these. With a U the d electrons can settle in several states. So where a magnetic ion's electrons have a choice of orbitals, or a magnet has little or no gap, the DFT code searches for the lowest state within the cell. Where its orbitals have less symmetry than the crystal, the atoms are free to follow. Bonding puts some charge into orbitals that are formally empty, most often under 0.4 of an electron for each orbital and spin, but up to about 0.75 in those that point at the anions around trivalent or tetravalent Mn or Ni. So a d shell's printed occupations add up to more than its ion's count, by about 0.3 for a divalent ion in an oxide, 1 for a trivalent one, 2 for a tetravalent one, and 2 to 4.5 where it is formally empty.", "caveats": ["The reference energies of O₂, F₂, Cl₂ and each metal with a U, and most values of U, were fitted to measured formation enthalpies, which may have included this crystal's."]}, "caution": "Some of these results are doubtful; see the notes after them.", "values": {"volume_Å3_per_atom": 9.67, "density_g_per_cm3": 6.43, "formation_energy_eV_per_atom": -1.23, "band_gap_eV": 2.67, "least_direct_gap_eV": 3.13, "magnetic_order": "antiferromagnetic", "net_spin_moment_μB_per_formula_unit": 0.0, "largest_atomic_spin_moment_μB": 2.59}, "structure": {"cell": {"a": 3.025, "c": 7.321}, "sites": [["Co", "3a", 0, 0, 0], ["O", "3b", 0, 0, 0.5]], "relaxed_in": "r²SCAN+U (U = 2.3 eV on Co)", "starting_structure": "a measured one from the Crystallography Open Database", "before_relaxation": {"space_group": "Fm-3m", "cell": {"a": 4.263}, "sites": [["Co", "4a", 0, 0, 0], ["O", "4b", 0.5, 0.5, 0.5]]}}, "measured": ["Measured at an unlisted temperature, in space group Fm-3m: a = 4.263 Å (Sasaki et al., Proceedings of the Japan Academy Series B, 1979; COD 1533087). The relaxed volume is 0.1% smaller. The relaxed crystal is less symmetric than the measured one: its cell's shape differs by strains of up to 0.8%."], "notes_on_the_results": {"notes": ["Relaxed CoO: space group R-3m, which is within 0.1 Å of space group Fm-3m, 2 atoms in the primitive cell, 9.67 Å³ per atom, 6.43 g/cm³", "The crystal began in space group Fm-3m with 2 atoms in the primitive cell, and lost some of that symmetry.", "Neighbours: Co has 6 O at 2.13 Å [CoO₆ octahedron]. O has 6 Co at 2.13 Å. The shortest Co–Co distance is 3.00 Å.", "Formation energy: −1.230 eV per atom, from Co's fitted energy and O₂'s fitted energy.", "Magnetism: antiferromagnetic, with no net moment. Spins are opposed in all of the Co–Co pairs at 3.00 Å and in none at 3.03 Å. The spins form alternating (001) layers, 2.4 Å apart. In the usual cubic axes of the undistorted crystal, they are (111) layers. The pairs that O bridges at over 140° are Co–O–Co at 4.26 Å (180°), all opposed. The moments within atomic spheres, whose radii are about 0.4 of each atom's shortest bond and so grow with it, are Co ±2.59 μB.", "This is the lowest state found from ten collinear starts. On the structure relaxed from parallel spins, rougher runs with fewer k-points give the states these energies in meV per Co, by the share of Co–Co pairs that are opposed: this order (all at 3.01 Å, none at 3.04 Å and all at 4.28 Å), −68; 1/3 at 3.01 Å, 2/3 at 3.04 Å and all at 4.28 Å, −59; half at 3.01 Å, none at 3.04 Å and half at 4.28 Å, −38; 1/3 at 3.01 Å, 2/3 at 3.04 Å and 2/3 at 4.28 Å, −36; parallel, 0. With each relaxed and with the full k-points, this state lies 69 meV per Co below parallel spins. The list leaves out further states, from −21 up.", "Occupations of the d shells' natural orbitals, out of 1 for each spin, with U = 2.3 eV on Co: Co, majority 1.00 × 3, 0.99 × 2 and minority 0.99 × 2, 0.13 × 2, 0.05.", "These electrons may settle in several states, and this is the lowest that a search found in this cell. Their orbitals have less symmetry than the starting structure, and the atoms were free to follow. A run that starts from free atoms' orbitals, with high parallel spins, ends instead in a metal. That lies 448 meV per atom above the lowest state that a search of the orbitals finds, with both on a starting guess that a learned potential had relaxed and DFT hadn't.", "Band gap (r²SCAN+U): 2.67 eV, indirect. The least direct gap is 3.13 eV. That is in the zone of the magnetic cell, which is twice as large as the crystal's primitive cell and folds its bands."]}, "run_times": {"this_calculation": ["r²SCAN+U single point, 27 runs: from 1 s (2 atoms, 7×7×7 k-mesh, light settings) to 50 s (4 atoms, 256 k-points, spin-polarised) on 4 vCPUs (Intel Xeon), summing to 3.0 min.", "r²SCAN+U search for the lowest filling of the orbitals, 4 runs (spin-polarised, light settings): from 2 s to 34 s (both of those: 4 atoms, 64 k-points) on 4 vCPUs (Intel Xeon), summing to 60 s.", "r²SCAN+U relaxation, 6 runs (spin-polarised): from 7 s (2 atoms, 432 k-points, 5 steps) to 69 s (4 atoms, 256 k-points, 10 steps) on 4 vCPUs (Intel Xeon), summing to 2.2 min.", "r²SCAN+U single point with band energies, 3 runs (4 atoms, 864 k-points, spin-polarised): from 8 s (bands at 19 k-points) to 11 s (bands at 154 k-points) on 4 vCPUs (Intel Xeon), summing to 27 s.", "Together these used 27 vCPU-minutes."]}}